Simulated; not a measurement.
{"formula": "AgIn8Bi2", "space_group": "C2/m", "property": "relaxed structure and formation energy", "method": {"name": "r²SCAN", "program": "dft", "known_error": "On alloys and other crystals with few anions or none in our tests, it missed measured formation enthalpies by 0.05 eV per atom and volumes by 1.5% on average. Its competing phases and elements may have used any of our builds. Put on one zero, their energies agreed within 0.13 meV per atom in nine of ten, but about one magnetic run in fifty ended in another state."}, "notes": ["DFT took every step of the relaxation. No distortion of lower symmetry was looked for, except any that an order of spins or orbitals brings, so the crystal may be unstable against one.", "The hull is built from a list of measured and predicted phases of these elements, in the same method. Most of those were relaxed by a learned potential and then loosely by DFT, which in a few left the potential's cell as it was.", "In our tests the cohesive energies of 22 transition metals missed by 0.4 eV per atom on average, and a compound carries its elements' errors in proportion.", "Without spin–orbit coupling, which lowers free atoms of Tl, Pb, Bi and Po, the cohesive energy is too high.", "The states at the Fermi level are averaged over about 0.1 eV.", "A label such as In1 counts that element's sites, in the structure's order.", "The formation energy is relative to fcc Ag, tetragonal In and rhombohedral Bi.", "Our list of phases has no other structure of this formula, so none was compared."], "caution": "Some of these results are doubtful; see the notes after them.", "structure": {"cell": {"a": 18.318, "b": 4.336, "c": 7.724, "beta": 98.72}, "sites": [["Ag", "2a", 0, 0, 0], ["In", "4i", 0.0825, 0, 0.4804], ["In", "4i", 0.1523, 0, 0.9748], ["In", "4i", 0.3353, 0, 0.7136], ["In", "4i", 0.4786, 0, 0.2344], ["Bi", "4i", 0.2994, 0, 0.279]], "relaxed_in": "r²SCAN", "before_relaxation": {"source": "a calculated one from the Alexandria database", "space_group": "C2/m", "cell": {"a": 16.957, "b": 4.972, "c": 7.322, "beta": 103.91}, "sites": [["Ag", "2a", 0, 0, 0], ["In", "4i", 0.0842, 0, 0.4251], ["In", "4i", 0.171, 0, 0.9019], ["In", "4i", 0.3643, 0, 0.8324], ["In", "4i", 0.4599, 0, 0.2679], ["Bi", "4i", 0.2774, 0, 0.3625]]}}, "values": {"formation_energy_eV_per_atom": 0.029, "energy_above_hull_meV_per_atom": 85, "cohesive_energy_eV_per_atom": 2.39, "band_gap_eV": 0.0, "states_at_fermi_level_per_eV_per_atom": 0.43, "unenhanced_sommerfeld_coefficient_mJ_per_K2_per_mol_of_atoms": 1.01, "density_g_per_cm3": 7.91, "volume_Å3_per_atom": 27.57, "magnetic_order": "none", "formation_energy_with_spin_orbit_eV_per_atom": 0.031, "band_gap_with_spin_orbit_eV": 0.0, "states_at_fermi_level_with_spin_orbit_per_eV_per_atom": 0.44, "dimensions_of_bonding": 3, "is_polar": false, "nearest_neighbours_Å": {"Ag–In": 2.83, "In–In": 3.08, "In–Bi": 3.14}, "neighbours": {"Ag": "6 In (2 at 2.83 and 4 at 2.89 Å)", "In1": "7 In at 3.08 to 3.40 Å and 2 Bi at 3.41 Å", "In2": "1 Ag at 2.83 Å, 3 Bi (2 at 3.14 and 1 at 3.30 Å) and 4 In (2 at 3.22 and 2 at 3.45 Å)", "In3": "5 In (2 at 3.15, 2 at 3.22 and 1 at 3.37 Å) and 3 Bi (2 at 3.29 and 1 at 3.32 Å)", "In4": "2 Ag at 2.89 Å (97° apart), 7 In at 3.29 to 3.45 Å and 1 Bi at 3.35 Å", "Bi": "9 In at 3.14 to 3.41 Å"}, "lowest_mixture_of_other_formulas": [{"formula": "InBi", "space_group": "F-43m", "share_of_atoms": 0.364, "formation_energy_eV_per_atom": -0.087, "structure_is_from": "the Materials Project"}, {"formula": "In", "space_group": "Cmce", "share_of_atoms": 0.364, "formation_energy_eV_per_atom": -0.019, "lies_below_the_elements_reference": true, "structure_is_by_analogy": true}, {"formula": "AgIn2", "space_group": "Fm-3m", "share_of_atoms": 0.273, "formation_energy_eV_per_atom": -0.066, "structure_is_by_analogy": true}], "energy_above_that_mixture_meV_per_atom": 85, "lower_form_from_a_second_start": {"space_group": "C2/m", "cell": {"a": 18.737, "b": 4.831, "c": 6.868, "beta": 88.88}, "sites": [["Ag", "2a", 0, 0, 0], ["In", "4i", 0.107, 0, 0.2964], ["In", "4i", 0.1117, 0, 0.7226], ["In", "4i", 0.3116, 0, 0.8664], ["In", "4i", 0.4997, 0, 0.2689], ["Bi", "4i", 0.284, 0, 0.2982]]}}, "notes_on_the_results": {"notes": ["The values with spin–orbit coupling rest on a further run, with no atom moved. All the others leave it out. The coupling's change in the states at the Fermi level is only rough, above all near a band's edge, since its tetrahedra aren't corrected for the bands' curvature.", "The crystal's relaxation moved far from the starting structure.", "Started from a learned potential's guess instead, DFT relaxes the crystal into another form, with space group C2/m and 28.26 Å³ per atom, which is 10 meV per atom lower, and which the energy above the hull doesn't count.", "Neighbours in that form: Ag has 8 In (2 at 2.80, 2 at 2.89 and 4 at 3.04 Å) [distorted cube]. In1 has 1 Ag at 2.89 Å, 5 In (1 at 2.93, 2 at 3.06 and 2 at 3.15 Å) and 1 Bi at 3.32 Å. In2 has 1 Ag at 2.80 Å, 3 In (1 at 2.93 and 2 at 3.19 Å) and 2 Bi at 3.11 Å. In3 has 3 Bi (1 at 3.00 and 2 at 3.22 Å) and 3 In (2 at 3.06 and 1 at 3.64 Å). In4 has 2 Ag at 3.04 Å and 7 In (5 at 3.15 to 3.19 and 2 at 3.64 to 3.69 Å). Bi has 6 In at 3.00 to 3.32 Å. The shortest Bi–Bi distance is 3.87 Å.", "The other values and the later notes are of the crystal, and not of that form.", "The InBi in the mixture lies 63 meV per atom below a measured form, which is in space group P4/nmm (COD 9008957).", "The AgIn₂ in the mixture lies 19 meV per atom below a measured form, which is in space group I4/mcm (COD 1509415).", "No moments survive from a start with parallel spins."]}, "run_times": {"relaxation_and_ground_state": ["The learned potential PET-MAD, first guess at the structure, which DFT may not use (11 atoms): 17 s on 4 vCPUs (AMD EPYC).", "r²SCAN single point, 4 runs (11 atoms): from 14 s (135 k-points, light settings) to 16 s (120 k-points, light settings) on 4 vCPUs (AMD EPYC), summing to 62 s.", "r²SCAN single point, 4 runs (11 atoms): from 8 s (135 k-points, spin-polarised, light settings) to 14 s (288 k-points) on 16 vCPUs (AMD EPYC), summing to 42 s.", "r²SCAN relaxation, 5 runs (11 atoms): from 7 s (60 k-points, 3 steps) to 69 s (144 k-points, 23 steps) on 16 vCPUs (AMD EPYC), summing to 2.2 min.", "r²SCAN single point with band energies (11 atoms, 162 k-points, bands at 225 k-points): 19 s on 16 vCPUs (AMD EPYC).", "r²SCAN single point with density of states (11 atoms, 80 k-points, 640-point k-mesh for the density of states): 13 s on 16 vCPUs (AMD EPYC).", "r²SCAN+SOC single point with density of states (11 atoms, 80 k-points, 640-point k-mesh for the density of states): 46 s on 16 vCPUs (AMD EPYC).", "Together these used 73 vCPU-minutes."]}}